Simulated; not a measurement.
{"formula": "In2Sn2O7", "space_group": "Fd-3m", "property": "large polarons", "method": {"name": "r²SCAN, by Fröhlich's model and Feynman's solution of it, from the band masses, the Born charges and the vibrations at Γ", "program": "dft", "known_error": "In our tests on six simple semiconductors and halides, the electrons' coupling lay within 20% of the value that follows from measurements in five (listed by Devreese, arXiv:cond-mat/0004497) and was half of it in CuCl (whose measured phonon we took from memory), and holes, edges of d or f bands and compounds of Pb, Bi or Po weren't tested."}, "notes": ["Spin–orbit coupling is left out. Where an edge is made of the levels of In or Sn, other than s levels, it can change that carrier's mass severalfold, and the other values change with the mass.", "Masses are in electron masses, at the polar phonons' energy from each band edge, and α is the Fröhlich coupling. The model leaves out short-range forces, which can trap a carrier whatever its α.", "The remaining notes are on the crystal's structure and ground state.", "The gap of an oxide of Zn, Cd, In or tetravalent Sn in r²SCAN is often half the real one."], "caution": "Some of these results are doubtful; see the notes after them.", "structure": {"origin_choice": 2, "cell": {"a": 10.235}, "sites": [["In", "16c", 0, 0, 0], ["Sn", "16d", 0.5, 0.5, 0.5], ["O", "8a", 0.125, 0.125, 0.125], ["O", "48f", 0.4087, 0.125, 0.125]], "relaxed_in": "r²SCAN", "starting_structure": "a calculated one from the Alexandria database"}, "values": {"electron_frohlich_coupling": 1.37, "electron_polaron_binding_meV": 68, "electron_polaron_mass_m_e": 0.24, "hole_frohlich_coupling": 3.74, "hole_polaron_binding_meV": 193, "hole_polaron_mass_m_e": 3.8, "mean_longitudinal_polar_phonon_meV": 49}, "ground_state": {"method": "r²SCAN", "program": "dft", "energy_above_hull_meV_per_atom": 100, "magnetic_order": "none"}, "notes_on_the_results": {"notes": ["ε∞ is 4.56 and ε₀ is 26.5, and 1/ε∞ − 1/ε₀, as a mean over directions, is 0.181. The longitudinal polar modes that screen most lie between 13 and 89 meV. One mean stands for them only roughly.", "Electrons, at Γ: the conductivity mass is 0.19, and α uses ⟨√m⟩² = 0.19. Summed over the polar modes, α is 1.37, and with a mean phonon of 49 meV the length √(ħ/2mω) is 20.5 Å. The polaron is bound by 68.2 meV, and its mass is 0.24.", "Holes, at Γ: the conductivity mass is 1.5, and α uses ⟨√m⟩² = 1.4, over 3 bands. Summed over the polar modes, α is 3.74, and with a mean phonon of 49 meV the length √(ħ/2mω) is 7.5 Å. The polaron is bound by 193 meV, and its mass is 3.8. The bands' mixing, which is left out, would make the polaron heavier. By direction and band, the masses run from about 0.38 to 3.3 or more, so one mass stands for them only roughly.", "With so narrow a calculated gap, ε∞ and a light band's mass can be far off, and the polarons' values with them."]}, "run_times": {"this_property": ["r²SCAN DFPT Γ-point phonons, permittivity and Born charges with their ground state (22 atoms, 5×5×5 k-mesh, further k-points of its own for the field's response): 1.9 min on 16 vCPUs (AMD EPYC).", "r²SCAN single point with band energies (22 atoms, 4×4×4 k-mesh, bands at 49 k-points): 10 s on 16 vCPUs (AMD EPYC).", "Together these used 33 vCPU-minutes."]}}